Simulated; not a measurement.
{"formula": "Rb2Rh2USe6", "space_group": "C2/m", "property": "refractive index and optical absorption", "method": {"name": "r²SCAN+rVV10 by independent particles, moved to HSE06's gap, without excitons, local fields, phonons or spin–orbit coupling", "program": "dft", "known_error": "We have no test on magnets, and in our tests on 54 other crystals with direct gaps over 1.2 eV, it missed the refractive index measured below the gap by 3% on average."}, "notes": ["Spin–orbit coupling, which is left out, splits a partly filled f shell, and may change the gap and this spectrum markedly.", "The onsets share the error of HSE06's gap. We have no test on such magnets, and in our tests on four magnetic dioxides of actinides HSE06 missed the measured gap by 0.3 eV on average.", "The remaining notes are on the crystal's structure and ground state.", "A partly filled 5f shell has several states in r²SCAN, and a calculation can end in one that is up to 0.1 eV per atom above the lowest, with another gap and another ranking of the magnetic orders.", "The ground state's moments on uranium are the spins alone, without the orbital moments that spin–orbit coupling brings. The real moments on uranium, and their order, may be quite different, or they may vanish.", "r²SCAN puts the filled 5f levels of uranium too high and the empty ones too low, so the real gap may be much wider than r²SCAN's.", "The ground state's band edges weren't searched for again with spin–orbit coupling, so its gap with that may be too wide. The ground state's two gaps alone don't show whether spin–orbit coupling has inverted the bands.", "With spin–orbit coupling a gap in r²SCAN+rVV10 is usually too narrow, unless the bands are inverted, so it needn't be nearer the real one than the gap without.", "r²SCAN+rVV10 can choose the wrong magnetic order, or give one to a crystal that really has none."], "caution": "Some of these results are doubtful; see the notes after them.", "structure": {"cell": {"a": 6.366, "b": 11.407, "c": 8.407, "beta": 103.38}, "sites": [["Rb", "4g", 0, 0.1561, 0], ["Rh", "4h", 0, 0.3347, 0.5], ["U", "2c", 0, 0, 0.5], ["Se", "4i", 0.3175, 0, 0.316], ["Se", "8j", 0.2356, 0.1843, 0.6801]], "relaxed_in": "r²SCAN+rVV10", "starting_structure": "a calculated one from the Alexandria database"}, "values": {"refractive_index_at_long_wavelengths": 2.74, "electronic_permittivity": 7.48, "refractive_index_at_589_nm": 3.21, "refractive_index_at_589_nm_by_polarisation": {"perpendicular to the ab plane": 2.65, "at 19° from b": 3.37, "at 19° from a": 3.54}, "birefringence_at_long_wavelengths": 0.418, "birefringence_at_589_nm": 0.887, "abbe_number": null, "onset_of_direct_absorption_at_1_per_μm_eV": 1.85, "onset_above_band_gap_eV": 0.19, "onset_of_direct_absorption_at_10_per_μm_eV": 2.4, "direct_absorption_at_589_nm_per_μm": 1.7, "efficiency_of_an_ideal_solar_cell_0.5_μm_thick_by_direct_absorption_percent": 22.7}, "ground_state": {"method": "r²SCAN+rVV10", "program": "dft", "energy_above_hull_meV_per_atom": 29, "magnetic_order": "antiferromagnetic"}, "notes_on_the_results": {"notes": ["Every transition is moved up by 1.26 eV, which makes the least direct gap 1.71 eV, as in HSE06. The band gap in HSE06 is 1.66 eV, and without phonons nothing is absorbed between the two.", "The transition across r²SCAN+rVV10's least direct gap is forbidden or nearly so: its Kane energy 2|p|²/m is under 0.01 eV. The first transition at that point whose mean Kane energy is 1 eV or more lies 2.21 eV higher.", "Some polarisation reaches 1 per μm at 1.76 eV, and at 2.40 eV all of them do, a spread of 0.64 eV. The first polarisation lies at 31° from b and the last nearly perpendicular to the ab plane, 89° apart. In between, the strongest absorption falls back to 1.6 per μm, at 1.90 eV.", "Up to 9 eV, the mean ε₂, smoothed by 0.1 eV, has peaks of 4.5 at 2.5 eV, 11 at 4.3 eV and 6.0 at 6.7 eV.", "Light of 589 nm lies above the direct gap, so the index there is the real part of a complex one, which we haven't tested and which can change fast with the wavelength. The mean index doesn't rise from 656 nm to 486, where it is 3.07 and 3.06, so it has no Abbe number.", "Sunlight (AM1.5G) offers 23.6 mA/cm² above the band gap of 1.66 eV, of which a film 500 nm thick on a mirror, with no reflection at its front, absorbs 18.1. With only the radiative loss of a perfect absorber with that gap, a film's efficiency would be 22.7%. That is as uncertain as the absorption near the edge.", "The shift exceeds the gap that it corrects, so the strength of the absorption near the edge is uncertain. Where that absorption is strong, the index is uncertain too, even at long wavelengths. In a magnet one shift for all transitions is crude, and those within an ion's own shell, which colour many such crystals, are missing. With uranium, spin–orbit coupling could lower the edge by anything from almost nothing to about 1.2 eV, and no value from this spectrum is corrected for that. If p, d or f levels of uranium form a band edge, spin–orbit coupling mixes them, which can brighten a weak or forbidden transition, though not one that parity forbids, and can shrink the spread between polarisations. r²SCAN+rVV10 misplaces the f levels of uranium, so the transitions from or to them are unreliable."]}, "run_times": {"this_property": ["HSE06 single point with band energies, 2 runs (22 atoms, 12 k-points, bands at 6 k-points, spin-polarised): 43 min each on 32 vCPUs (Intel Xeon).", "PBEsol+U single point, 2 runs (22 atoms, 6 k-points, spin-polarised): 37 s to 8.5 min each on 4 vCPUs (Intel Xeon).", "PBEsol+U search for the lowest filling of the orbitals (22 atoms, 6 k-points, spin-polarised, light settings): 12 min on 4 vCPUs (Intel Xeon).", "r²SCAN+rVV10 single point with independent-particle optics, with its SCF unconverged (22 atoms, 72 k-points, 150 empty bands, spin-polarised): 12 min on 16 vCPUs (Intel Xeon).", "r²SCAN+rVV10 single point with independent-particle optics (22 atoms, 72 k-points, 150 empty bands, k·p interpolation between the k-points, spin-polarised): 45 min on 32 vCPUs (AMD EPYC).", "r²SCAN+rVV10 single point with independent-particle optics (22 atoms, 72 k-points, 1 k-point for the optics, 72 empty bands, spin-polarised): 55 min on 16 vCPUs (Intel Xeon).", "Together these used 89 vCPU-hours."]}}